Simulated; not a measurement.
{"formula": "SrHfGe2O7", "space_group": "C2", "property": "Bader charges", "method": {"name": "r²SCAN, with Bader's analysis of the density", "program": "our DFT code", "known_error": "In our tests on over 100 crystals, our DFT code's and VASP's mean charges of an element differed by 0.01 e in the median, and by about 0.3 e at most, in perchlorates, where our DFT code's match a calculation with all the electrons."}, "notes": ["A Bader charge is not an oxidation state: in a salt it's usually smaller, and in an alloy it also counts how the atoms share the space.", "Our own script averages the atoms' charges, and gives any maximum of the density on a bond between two like atoms of a non-metal or metalloid to those atoms.", "The values leave out spin–orbit coupling.", "The remaining notes are on the crystal's structure and ground state.", "The gap in r²SCAN is typically 20 to 30% too narrow, by our tests."], "structure": {"cell": {"a": 7.2, "b": 8.835, "c": 4.846, "beta": 100.15}, "sites": [["Sr", "2a", 0, 0, 0], ["Hf", "2a", 0, 0.5949, 0], ["Ge", "4c", 0.2165, 0.2713, 0.4275], ["O", "2b", 0, 0.1935, 0.5], ["O", "4c", 0.1224, 0.7771, 0.2628], ["O", "4c", 0.1758, 0.439, 0.235], ["O", "4c", 0.2169, 0.6284, 0.7846]], "relaxed_in": "r²SCAN", "starting_structure": "a calculated one from the Open Quantum Materials Database"}, "values": {"mean_charges_e": {"Sr": 1.66, "Hf": 2.78, "Ge": 2.49, "O": -1.35}, "mean_basin_volumes_Å3": {"Sr": 16.8, "Hf": 10.2, "Ge": 7.9, "O": 15.6}}, "ground_state": {"method": "r²SCAN", "program": "our DFT code", "energy_above_hull_meV_per_atom": 10, "magnetic_order": "none"}, "run_times": {"this_property": ["Our DFT code, r²SCAN single point with Bader charges (11 atoms, 288 k-points): 33 s on 4 vCPUs (AMD EPYC)."]}}